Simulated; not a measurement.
{"formula": "NiCu2Zn", "space_group": "I-4m2", "property": "optical response and colour of a metal", "method": {"name": "r²SCAN", "program": "dft", "known_error": "In our tests on 21 metals, its reflectance near 633 nm missed the measured one by 4 percentage points in the median, but by 19 to 28 in copper, TiN and AuAl₂, and in an earlier test by 38 in VN."}, "notes": ["The spectrum is that of independent particles, without local fields or spin–orbit coupling. The free electrons' damping isn't calculated, but taken as 0.1 eV. The transitions between bands are smeared by 0.1 eV, and their lifetimes, which would smooth peaks and dips, are left out.", "A reflectance is a flat surface's at normal incidence, and the colour is that of its mirror reflection in daylight. They and ε are means over polarisations. The film is free-standing and has that mean ε, and the sunlight is AM1.5G. The sphere is far smaller than the wavelength, and a value for a range is a mean over photon energy. The dip is the lowest clear local minimum from 390 to 750 nm, and its place is only rough.", "r²SCAN puts the filled d bands of Cu too high, so any transitions from them begin too low, in a true metal by some tenths of an eV.", "The lowest plasmon is taken as the first energy at which ε₁ rises through zero with an ε₂ under 2, or under 5 if that zero is sharp. The strongest peak of energy loss can lie far higher. Over 8 eV ε₁ often grazes zero, so the plasmon can be many eV wide, and another zero could have counted. Its energy hasn't been tested against measurement."], "caution": "The crystal's structure or ground state is in some doubt; see the notes after the results.", "values": {"unscreened_plasma_energy_of_free_electrons_eV": 6.83, "least_unscreened_plasma_energy_over_polarisations_eV": 6.11, "polarisation_of_plasmon_and_onset": "along c", "lowest_plasmon_eV": 10.67, "interband_onset_eV": null, "reflectance_percent": {"450 nm": 60, "550 nm": 65, "633 nm": 65, "650 nm": 64}, "permittivity_at_633_nm": {"ε1": -8.9, "ε2": 24}, "dip_in_reflectance": {"wavelength_nm": 690, "reflectance_percent": 62}, "interband_ε2": {"0.5 eV": 36, "0.75 eV": 26, "1 eV": 23, "1.25 eV": 21, "1.5 eV": 19, "2 eV": 23, "3 eV": 9.2, "5 eV": 7.0}, "plasmonic_quality_−ε1/ε2_at_633_nm": 0.37, "colour_CIELAB": {"L*": 85, "a*": -1, "b*": 4, "C*": 4}, "sunlight_absorbed_by_an_opaque_piece_percent": 31, "daylight_through_a_10_nm_film_percent": 23, "width_of_hyperbolic_range_eV": 0.0, "absorption_of_a_small_sphere_in_water_um2_per_um3": {"400 to 700 nm": 19, "700 to 1350 nm": 4.8}, "mean_interband_ε2_from_800_to_2500_nm": 23}, "structure": {"cell": {"a": 3.632, "c": 6.988}, "sites": [["Ni", "2a", 0, 0, 0], ["Cu", "2b", 0, 0, 0.5], ["Cu", "2c", 0, 0.5, 0.25], ["Zn", "2d", 0, 0.5, 0.75]], "relaxed_in": "r²SCAN", "starting_structure": "a calculated one from the Alexandria database"}, "ground_state": {"method": "r²SCAN", "program": "dft", "energy_above_hull_meV_per_atom": 27, "magnetic_order": "none"}, "notes_on_the_results": {"notes": ["The free electrons' plasma energy is 6.83 eV (6.1 across c and 8.1 along c). The plasmon is given for light polarised along c, where the crystal conducts best. With the transitions between bands, the lowest plasmon lies at 10.67 eV, where that polarisation's ε₁ rises through zero and ε₂, with the free electrons' part, is 1.7.", "For light polarised along c, the ε₂ of the transitions between bands is already over 1 at 0.3 eV, the lowest energy that is looked at, so no onset is given. A clear window, in which it stays under 1 just above the plasmon, is looked for only where the plasmon lies under 5 eV.", "The absorption of a small sphere of it in water has no strong, clear peak between 0.5 and 5 eV, but rises to 68 μm² per μm³ by 5 eV. The sphere's plasmon needs ε₁ near −3.5 and a small ε₂.", "The remaining notes are on the crystal's structure and ground state.", "Another structure of this formula, a measured one (COD 2310325) in space group P4/mmm, lies 21 meV per atom below the crystal."]}, "run_times": {"this_property": ["r²SCAN single point with independent-particle optics (4 atoms, 12×12×12 k-mesh, 56 bands, k·p interpolation between the k-points): 58 s on 4 vCPUs (Intel Xeon)."]}}